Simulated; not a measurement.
{"formula": "Na2UF8", "space_group": "I4/mmm", "property": "point defect", "of": {"defect": "Nb on U's site"}, "method": {"name": "r²SCAN supercell at one k-point, searched from several starting structures in PBEsol, corrected for its size, and set against HSE06's band edges", "program": "VASP 6.6.1, with our DFT code for the band edges and the permittivity, and pydefect 0.10.1 for the correction", "known_error": "Twenty-four acceptors' levels were 0.26 eV from measured ones on average, and mostly too deep; formation energies were 0.5 eV off for Schottky and Frenkel pairs, nearly all in halides, and a like calculation of neutral oxygen vacancies was 0.8 eV off."}, "notes": ["Charges from +1 to −1 were calculated, in a supercell of 55 atoms whose images lie 10.1 Å apart. There, at one mean-value k-point, away from Γ, VASP relaxed twelve defect structures with PBEsol, and then, with r²SCAN, the best at each charge that the defect held. A relaxation stops, often at its first step in the second functional, once it is predicted to gain under 4 meV more in the first or 8 meV in the second, and that gain is counted. One that runs out of steps may have up to 50 meV left. The size correction (after Kumagai and Oba) uses a static permittivity of 4.5 to 6.3 by axis.", "The band edges are HSE06's, by our DFT code, 4.7 eV apart. Aligned by the mean electrostatic potential, HSE06's valence-band top lies 1.05 eV below r²SCAN's, and its conduction-band bottom 0.40 eV above r²SCAN's, whose gap is 3.22 eV with the supercell's settings. These values leave out spin–orbit coupling, which narrows the ground state's gap by 0.18 eV. Unless it is said below, a deep level stays put while those edges move, so its depth changes by that edge's shift.", "This Nb has no valence electron left to give once the defect's charge is −1, so at +1 the further holes are on the host's atoms. Only the nearest neighbours are listed, so longer bonds may be left out.", "The remaining notes are on the crystal's structure and ground state.", "In our tests against measurement, r²SCAN bound uranium's fluorides and chlorides too strongly, by 0.06 to 0.24 eV per atom, and most at its highest valences.", "Where empty 5f levels set the gap, that in r²SCAN can be far narrower than a hybrid functional's, and we haven't tested it against measurement.", "With spin–orbit coupling a gap in r²SCAN is usually too narrow, so it needn't be nearer the real one than the gap without."], "caution": "Some of these results are doubtful; see the notes after them.", "structure": {"cell": {"a": 5.497, "c": 10.466}, "sites": [["Na", "4d", 0, 0.5, 0.25], ["U", "2a", 0, 0, 0], ["F", "16m", 0.2215, 0.2215, 0.1182]], "relaxed_in": "r²SCAN", "starting_structure": "a calculated one from the Materials Project"}, "values": {"stable_charges": null, "transition_levels": null}, "ground_state": {"method": "r²SCAN", "program": "our DFT code", "energy_above_hull_meV_per_atom": 0, "magnetic_order": "none"}, "notes_on_the_results": {"notes": ["The defect's levels aren't settled, since at a charge of −1 the whole cell rearranged. Started from the same rearrangement, the perfect supercell gains nothing that matters in PBEsol, so the rearrangement is the defect's own, and reaches too far for this cell.", "The study goes on without counting those runs of the defect, so none of the numbers below is settled. As the Fermi level rises through the gap, the defect's charge goes from +1 to 0, then −1. (+1/0) lies 1.71 eV above the valence-band top and 2.96 eV below the conduction-band bottom. (0/−1) lies 3.23 eV above the valence-band top and 1.43 eV below the conduction-band bottom.", "At a charge of −1, it has 8 F at 2.05 Å, where U had 8 F at 2.12 Å. At a charge of 0, with one unpaired electron and 73% of the atoms' spin on one F, it has 7 F at 1.97 to 2.00 Å, where U had 8 F at 2.12 Å (of which 1 F is now 3.22 Å away), and lies 0.3 Å off the site, and 2 F atoms have moved 1.2 to 1.5 Å off their sites. At a charge of +1, it has 7 F at 1.97 to 2.01 Å, where U had 8 F at 2.12 Å (of which 1 F is now 3.29 Å away), and lies 0.3 Å off the site, and 2 F atoms have moved 1.3 to 1.6 Å off their sites, and two F have formed a bond of 1.46 Å.", "Formation energy, not settled: 2.85 eV with the Fermi level in mid-gap (1.14 eV at the valence-band top and 1.42 eV at the conduction-band bottom), under the conditions of growth that favour the defect most, with chemical potentials, counted from the elements at 0 K, of −15.31 eV for Nb and −18.05 eV for U, in equilibrium with F₂ gas at 1000 K and 1 bar, solid NaNbF₆ (structure by analogy) and solid Na₃NbF₈ (structure by analogy).", "At a charge of −1 the defect can capture a hole from the valence-band top, which frees 3.23 eV. Its luminescence isn't settled, since its levels aren't, so these numbers are only for information. The atoms then move, by 11.0 amu^½ Å in mass-weighted distance, and give 1.85 eV to phonons, so the emission peaks at 1.38 eV. Of that relaxation, 0.45 eV is the correction for the cell's size, mostly for the ions' polarisation beyond it. The motion and its forces are only those within the cell. By the forces that set off that motion, the phonons' mean energy is 15 meV, and so the Huang–Rhys factor is 122. That makes the band 0.39 eV wide at half its height in the cold, and 0.74 eV at 300 K. The two states' parabolas cross 0.26 eV up, which is the classical barrier to capture without light. Any error in HSE06's gap passes into these energies.", "At a charge of 0 and −1 at least one starting structure didn't settle, or rearranged the whole cell, and is left out. Where Nb has a partly filled d or f shell, its levels are less sure, since r²SCAN misplaces such a shell. Much of the conduction-band bottom lies on U, whose 5f levels r²SCAN misplaces, so the defect's levels are less sure than usual.", "These further numbers aren't settled. Another state at a charge of −1 isn't counted, since the whole cell rearranged. If it is counted, then by r²SCAN's own states, at +1, 0 and −1, (0/−1) lies 2.31 eV above the valence-band top. The formation energy in mid-gap is then 2.82 eV, under the conditions of growth that favour the defect most."]}, "run_times": {"this_property": ["Our DFT code, r²SCAN single point (11 atoms, 75 k-points): 13 s on 4 vCPUs (Intel Xeon).", "Our DFT code, HSE06 single point with band energies (11 atoms, 32 k-points, bands at 1 k-point): 14 s on 16 vCPUs (AMD EPYC).", "Our DFT code, r²SCAN single point with band energies (11 atoms, 147 k-points, bands at 4 k-points): 9 s on 4 vCPUs (Intel Xeon).", "Our DFT code, r²SCAN DFPT Γ-point phonons, permittivity and Born charges with their ground state (11 atoms, 75 k-points): 88 s on 16 vCPUs (AMD EPYC).", "pydefect, finite-size charge corrections, 13 runs: 2 to 3 s each on 4 vCPUs (AMD EPYC), summing to 31 s.", "Its runs, timed or not, include those on the perfect crystal, and any on an element, but not those behind its hull of competing phases."]}}